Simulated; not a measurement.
{"formula": "HfMo2O8", "space_group": "C2/c", "property": "a calculation that gave no result", "of": {"calculation": "a search for hops in a learned potential", "settings": {"ion": "O", "by": "interstitial"}}, "method": {"name": "a search for hops in a learned potential, for the crystal as relaxed in r²SCAN", "program": "UPET 0.3.1, and the DFT code"}, "notes": ["The remaining notes are on the crystal's structure and ground state.", "In a wide-gap oxide of Ti, V, Nb, Ta, Mo or W, the gap in r²SCAN is typically 0 to 15% below the measured edge of absorption, by our tests."], "structure": {"cell": {"a": 11.453, "b": 7.882, "c": 7.444, "beta": 122.28}, "sites": [["Hf", "4e", 0, 0.0192, 0.25], ["Mo", "8f", 0.2179, 0.278, 0.7577], ["O", "8f", 0.0931, 0.1127, 0.58], ["O", "8f", 0.1333, 0.4629, 0.6639], ["O", "8f", 0.1451, 0.2034, 0.2873], ["O", "8f", 0.1534, 0.1644, 0.9381]], "relaxed_in": "r²SCAN", "starting_structure": "a calculated one from the Materials Project"}, "ground_state": {"method": "r²SCAN", "program": "dft", "energy_above_hull_meV_per_atom": 0, "magnetic_order": "none"}, "notes_on_the_results": {"notes": ["No barrier is given for interstitial O, since the search in the learned potential failed to reach the saddle of a hop that may decide the barrier, and a second search, in PET-OMat, gave no sound path either. So DFT had no sound path to calculate. The search ran in the learned potential PET-MAD, in a supercell of 88 atoms that repeats every 10.8 Å, with the crystal's lattice held. The interstitial and its saddles were then relaxed again in a cell of 264 atoms (13.1 Å), whose energies are given. The potential has no notion of charge. The interstitial can rest in several forms. Form A is at (0.09, 0.55, 0.24), with 1 Mo at 1.90 Å and 1 O at 1.46 Å. Form B, which is 0.21 eV higher, is at (0.19, 0.31, 0.41), with 1 Mo at 1.96 Å and 1 O at 1.44 Å. Form C, which is 0.44 eV higher, is at (0.21, 0.09, 0.96), with 2 Mo at 2.09 to 2.26 Å, 1 Hf at 2.21 Å and 1 O at 1.49 Å. Form D, which is 0.66 eV higher, is a pair of O atoms 2.59 Å apart that share one O2 site. Form E, which is 0.72 eV higher, is at (0.03, 0.72, 0.03), with 1 Mo at 1.89 Å and 1 O at 1.46 Å. Energies are counted from the interstitial's lowest form. The interstitial's lowest hops are one from form B to form D, in which 3 atoms move together, by 1.78, 1.22 and 1.13 Å, with its saddle at 0.81 eV; one from form A to form C, in which 2 atoms move together, by 2.59 and 0.76 Å, at 1.88 eV in the smaller cell; one from form A to form E, in which 2 atoms move together, by 1.79 and 0.96 Å, at 1.94 eV in the smaller cell. A saddle that is given only for the smaller cell couldn't be followed into the larger. Of 80 candidate hops, 3 were followed to a saddle. Halfway along, and roughly relaxed by the potential in the smaller cell, one hop whose saddle wasn't reached lies at 0.38 eV (though its saddle is probably over 0.68). The search broke down there, so that is no result. The search was then repeated with PET-OMat as the potential. As the potential relaxes them, without DFT, the hops that it followed to a saddle cross the crystal along b at 1.63 eV, which is at best an upper limit. That figure doesn't count as a value. Halfway along, and roughly relaxed by the potential in the smaller cell, 2 hops whose saddles weren't reached lie at 0.07 eV (though its saddle is probably over 0.58) and 0.68 eV. The search broke down there, so that is no result. Their bands had their highest images at 5.84 eV and 19.30 eV when given up, which is no result either. Every barrier, place, length and energy here, but the perfect crystal's, comes from structures that the learned potential relaxed and DFT didn't. Fixed settings of the search for hops, unless a run says otherwise: BFGS relaxes the defect's forms to 0.015 eV/Å or for 150 steps, whichever comes first. A band starts with 5 to 9 images between its ends, and has springs of 1 eV/Å² and the improved tangent. FIRE moves it to 0.3 eV/Å or for 25 steps, and then, with its top image climbing and looser limits for the others, to 0.04 eV/Å or for 80 steps. A band that passes a resting place is split there. A top image that hasn't settled is then moved on its own, by BFGS. A hop is given up if its ends relax to other places, if over 0.12 eV/Å is left on its top image, or if an atom jumps over 2.2 Å between images. In a larger cell BFGS relaxes each form and saddle to 0.01 eV/Å or for 110 steps, with a saddle kept from moving along its band. Any band still running 120 minutes into the search is stopped, and so is any relaxation at 180 minutes. Within one search, any second potential only recalculates the energies, with no atom moved, and its figures aren't given here."]}, "run_times": {"this_calculation": ["The learned potential PET-MAD, relaxations and nudged elastic bands for an interstitial's hops (89 atoms, at least 3 paths, minima and saddles relaxed again with 265 atoms): 2.0 h on 16 vCPUs (Intel Xeon).", "The learned potential PET-OMat, relaxations and nudged elastic bands for an interstitial's hops (89 atoms, at least 12 paths, minima and saddles relaxed again with 265 atoms): 2.1 h on 16 vCPUs (Intel Xeon).", "Together these used 66 vCPU-hours."]}}